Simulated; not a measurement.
{"formula": "RbInBr3", "space_group": "P-3", "property": "band gap under pressure", "method": {"name": "r²SCAN+rVV10, from cells of slightly less and more volume with the shape and atoms relaxed, at 0 K", "program": "dft", "known_error": "In our tests of r²SCAN on nine mostly stiff crystals without moments, the gap's dE/d ln V was on average 1.0 eV from the measured one and its dE/dP 7 meV per GPa, though a soft crystal's error per GPa can be many times that."}, "notes": ["The remaining notes are on the crystal's structure and ground state.", "The gap of a halide in r²SCAN+rVV10 is typically 25 to 35% too narrow, by our tests."], "caution": "Some of these results are doubtful; see the notes after them.", "structure": {"cell": {"a": 8.669, "c": 10.901}, "sites": [["Rb", "2c", 0, 0, 0.227], ["Rb", "2d", "1/3", "2/3", 0.3708], ["In", "2d", "1/3", "2/3", 0.7444], ["In", "2d", "1/3", "2/3", 0.9953], ["Br", "6g", 0.0865, 0.3971, 0.118], ["Br", "6g", 0.1022, 0.3857, 0.624]], "relaxed_in": "r²SCAN+rVV10", "starting_structure": "a calculated one from the Open Quantum Materials Database"}, "values": {"gap_slope_with_pressure_meV_per_GPa": -31.6, "gap_slope_with_log_volume_eV": 0.48, "least_direct_gap_slope_with_log_volume_eV": 0.32, "hydrostatic_bulk_modulus_GPa": 15.1}, "ground_state": {"method": "r²SCAN+rVV10", "program": "dft", "energy_above_hull_meV_per_atom": 0, "band_gap_eV": 2.87, "magnetic_order": "none"}, "notes_on_the_results": {"notes": ["With 2% less and more volume (steps of 0.02 in ln V), and the shape and atoms relaxed, the pressure changes by +0.32 and −0.28 GPa, which is a bulk modulus of 15.1 GPa. Each 1% of volume changes a by 0.34% and c by 0.32%.", "The r²SCAN+rVV10 gap changes by −9 meV when squeezed and by +10 meV when stretched, so dE/d ln V is 0.48 eV and dE/dP is −31.6 meV per GPa.", "The least direct gap changes by −6 meV when squeezed and by +6 meV when stretched, so its dE/d ln V is 0.32 eV and its dE/dP is −21.1 meV per GPa.", "A slope of under 1 eV in the volume is within the method's error, so even its sign is unsure.", "The remaining notes are on the crystal's structure and ground state.", "Learned potentials relaxed some other structures of this formula and put them higher, and DFT didn't calculate them, so one may still be lower."]}, "run_times": {"this_property": ["r²SCAN+rVV10 relaxation in a fixed cell, 5 runs (20 atoms, 72 k-points): from 8 s (1 step) to 15 s (5 steps) on 16 vCPUs, summing to 60 s.", "r²SCAN+rVV10 single point with band energies, 3 runs (20 atoms, 18 k-points): from 5 s (bands at 17 k-points) to 9 s (bands at 9 k-points) on 16 vCPUs, summing to 19 s.", "Together these used 21 vCPU-minutes."]}}